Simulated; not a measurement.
{"formula": "Cu2AlBS4", "space_group": "I-4", "property": "orbital make-up of the electronic states", "method": {"name": "r²SCAN, with Löwdin's projections of the states", "program": "our DFT code", "known_error": "In our tests on 61 crystals, our DFT code and VASP agreed within 0.05 eV on a centre and 1 point on a share nine times in ten, but another choice of orbitals often changes a share by 10 to 60% of itself, and typically moves a centre by 0.1 eV, or by 0.3 for an early metal's d and 0.7 for a metal's p."}, "notes": ["Our DFT code projects the states on free atoms' orbitals, made orthogonal by Löwdin's method, and our own script averages over energy, so counts and shares are approximate.", "A shell's centre is the mean energy of the middle 80% of its filled states, over all its element's atoms, and its marks are the means around their 10% and 90% points. Its count includes its share of the bonds, so a formally empty shell has one too.", "Energies are from the valence-band top, and states are counted down to −12 eV, or −17 for Al 3p, B 2p and S 3p. A shell may have gaps between its marks, so its centre is a mean and needn't be a level. Weight in a distant band can pull a mark far out, and the centre too.", "The shares of the highest filled and the lowest empty state are means over any states that are degenerate with them. Those within 0.3 eV can differ, since a flatter band nearby can outweigh that state.", "The remaining notes are on the crystal's structure and ground state.", "r²SCAN puts Cu's and Ag's filled d levels too high, so such a compound's gap is typically 0.6 to 1.1 eV too narrow, and can close."], "caution": "Some of these results are doubtful; see the notes after them.", "values": {"filled_shells": {"Cu 3d": {"electrons_per_atom": 9.8, "centre_eV": -1.81, "lower_mark_eV": -3.8, "upper_mark_eV": -0.7}, "Al 3p": {"electrons_per_atom": 1.7, "centre_eV": null, "lower_mark_eV": null, "upper_mark_eV": -2.1}, "B 2p": {"electrons_per_atom": 2.3, "centre_eV": null, "lower_mark_eV": null, "upper_mark_eV": -3.2}, "S 3p": {"electrons_per_atom": 4.7, "centre_eV": -4.45, "lower_mark_eV": -7.3, "upper_mark_eV": -1.1}}, "shares_within_0.3_eV_of_the_valence_band_top_percent": {"Cu 3d": 53, "S 3p": 41, "Al 3p": 2, "B 2p": 1, "the rest": 4}, "shares_within_0.3_eV_of_the_conduction_band_bottom_percent": {"B 2p": 22, "Al 3p": 22, "S 3p": 7, "Cu 3d": 5, "the rest": 45}, "shares_of_the_highest_filled_state_percent": {"Cu 3d": 49, "S 3p": 48, "the rest": 3}, "shares_of_the_lowest_empty_state_percent": {"Al 3p": 22, "B 2p": 22, "S 3p": 6, "Cu 3d": 6, "the rest": 44}}, "structure": {"cell": {"a": 5.122, "c": 9.849}, "sites": [["Cu", "2a", 0, 0, 0], ["Cu", "2c", 0, 0.5, 0.25], ["Al", "2b", 0, 0, 0.5], ["B", "2d", 0, 0.5, 0.75], ["S", "8g", 0.2191, 0.2794, 0.6362]], "relaxed_in": "r²SCAN", "starting_structure": "a calculated one, made by putting other elements into a structure from the Materials Project or the Crystallography Open Database and relaxing it with the learned potential PET-OMat"}, "ground_state": {"method": "r²SCAN", "program": "our DFT code", "energy_above_hull_meV_per_atom": 12, "magnetic_order": "none"}, "notes_on_the_results": {"notes": ["Part of Al 3p lies far down, among the s bands, which pull its lower mark down to −14.9 eV, and can pull its centre too, which comes out at −7.42 eV, so neither is given as a value.", "Part of B 2p lies far down, among the s bands, which pull its lower mark down to −14.3 eV, and can pull its centre too, which comes out at −7.83 eV, so neither is given as a value.", "The rest of the states lies in shells that aren't named, such as most elements' outer s, or in no orbital, as between the atoms. At the conduction-band bottom it is so large that the named shells are a poor description. Most metals' empty p shells aren't projected on, so their neighbours' counts and shares take in part of that weight."]}, "run_times": {"this_property": ["Our DFT code, r²SCAN single point with density of states (8 atoms, 6×6×6 k-mesh, 12×12×12 k-mesh for the density of states): 18 s on 16 vCPUs (Intel Xeon)."]}}